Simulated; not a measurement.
{"formula": "MgFeInO4", "space_group": "Imma", "property": "band gap", "method": {"name": "HSE06, without phonons or spin–orbit coupling", "program": "dft", "known_error": "In our tests on 44 magnetic insulators of 3d metals, HSE06 missed the measured gap, mostly an edge of absorption, by 0.7 eV on average, and was usually too wide."}, "notes": ["Whether the gap is direct is judged in the zone of the magnetic cell, which is twice as large as the crystal's primitive cell and folds its bands.", "Excitations within a partly filled d shell can absorb light far below this gap.", "HSE06 with spin–orbit coupling isn't set up here for magnets.", "Spin–orbit coupling, which is left out, may change this gap.", "The remaining notes are on the crystal's structure and ground state.", "r²SCAN+U can choose the wrong magnetic order, or give one to a crystal that really has none."], "structure": {"cell": {"a": 6.074, "b": 6.185, "c": 8.61}, "sites": [["Mg", "4c", 0.25, 0.25, 0.25], ["Fe", "4e", 0, 0.25, 0.6294], ["In", "4a", 0, 0, 0], ["O", "8h", 0, 0.0105, 0.2498], ["O", "8i", 0.2479, 0.25, 0.0069]], "relaxed_in": "r²SCAN+U (U = 2.5 eV on Fe)", "starting_structure": "a calculated one from the Alexandria database"}, "values": {"band_gap_eV": 4.14, "gap_type": "indirect", "least_direct_gap_eV": 4.19, "band_gap_with_spin_orbit_eV": null, "sizes_of_the_largest_moments_within_atomic_spheres_μB": {"Fe": 3.9, "O": 0.15}}, "ground_state": {"method": "r²SCAN+U", "program": "dft", "energy_above_hull_meV_per_atom": 54, "band_gap_eV": 3.03, "magnetic_order": "antiferromagnetic"}, "run_times": {"this_property": ["HSE06 single point with band energies (28 atoms, 3×3×3 k-mesh, bands at 10 k-points, spin-polarised): 67 s on 16 vCPUs (AMD EPYC)."]}}